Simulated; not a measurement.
{"formula": "Cu3Te2", "space_group": "P4mm", "property": "relaxed structure and formation energy", "method": {"name": "r²SCAN", "program": "dft", "known_error": "On compounds other than oxides and halides in our tests, it missed measured formation enthalpies by 0.06 eV per atom and volumes by 1.6% on average. Its competing phases and elements may have used any of our builds. Put on one zero, their energies agreed within 0.13 meV per atom in nine of ten, but about one magnetic run in fifty ended in another state."}, "notes": ["A learned potential took the relaxation's first steps, and DFT finished it. No distortion of lower symmetry was looked for, except any that an order of spins or orbitals brings, so the crystal may be unstable against one.", "The values with spin–orbit coupling rest on a further run, with no atom moved. All the others leave it out.", "The hull is built from a list of measured and predicted phases of these elements, in the same method. Most of those were relaxed by a learned potential and then loosely by DFT, which in a few left the potential's cell as it was.", "In our tests the cohesive energies of 22 transition metals missed by 0.4 eV per atom on average, and a compound carries its elements' errors in proportion.", "The states at the Fermi level are averaged over about 0.1 eV.", "A label such as Cu1 counts that element's sites, in the structure's order.", "The formation energy is relative to fcc Cu and trigonal Te.", "The relaxed crystal is itself among the listed phases, one from the Materials Project."], "structure": {"cell": {"a": 4.049, "c": 5.98}, "sites": [["Cu", "1a", 0, 0, 0], ["Cu", "2c", 0.5, 0, 0.2784], ["Te", "1a", 0, 0, 0.5506], ["Te", "1b", 0.5, 0.5, 0.9834]], "relaxed_in": "r²SCAN", "before_relaxation": {"source": "a calculated one from the Materials Project", "space_group": "P4mm", "cell": {"a": 4.049, "c": 5.963}, "sites": [["Cu", "1a", 0, 0, 0], ["Cu", "2c", 0.5, 0, 0.2787], ["Te", "1a", 0, 0, 0.551], ["Te", "1b", 0.5, 0.5, 0.9823]]}}, "values": {"formation_energy_eV_per_atom": -0.044, "energy_above_hull_meV_per_atom": 39, "cohesive_energy_eV_per_atom": 3.29, "band_gap_eV": 0.0, "states_at_fermi_level_per_eV_per_atom": 0.37, "unenhanced_sommerfeld_coefficient_mJ_per_K2_per_mol_of_atoms": 0.86, "density_g_per_cm3": 7.55, "volume_Å3_per_atom": 19.61, "magnetic_order": "none", "formation_energy_with_spin_orbit_eV_per_atom": -0.042, "band_gap_with_spin_orbit_eV": 0.0, "states_at_fermi_level_with_spin_orbit_per_eV_per_atom": 0.33, "dimensions_of_bonding": 3, "is_polar": true, "nearest_neighbours_Å": {"Cu–Te": 2.6, "Cu–Cu": 2.62}, "neighbours": {"Cu1": "4 Cu at 2.62 Å and 5 Te (1 at 2.69 and 4 at 2.86 Å) [1 more Te at 3.29 Å]", "Cu2": "4 Te (2 at 2.60 and 2 at 2.69 Å) and 6 Cu (2 at 2.62 and 4 at 2.86 Å) [CuTe₄ tetrahedron, angles 98 to 114°]", "Te1": "5 Cu (4 at 2.60 and 1 at 2.69 Å)", "Te2": "8 Cu (4 at 2.69 and 4 at 2.86 Å)"}, "lowest_mixture_of_other_formulas": [{"formula": "Cu7Te4", "space_group": "P-3m1", "share_of_atoms": 0.733, "formation_energy_eV_per_atom": -0.081, "structure_is_from": "OQMD"}, {"formula": "CuTe", "space_group": "C2/m", "share_of_atoms": 0.267, "formation_energy_eV_per_atom": -0.091, "structure_is_from": "our own calculations"}], "energy_above_that_mixture_meV_per_atom": 39}, "notes_on_the_results": {"notes": ["Through its 5 Te, Cu1 shares edges with 8 Cu, and corners with 16 Cu (Cu–Te–Cu 121 to 176°). Through its 4 Te, Cu2 shares edges with 6 Cu, and corners with 10 Cu (Cu–Te–Cu 98 to 129°).", "Another structure of this formula, one built by analogy with a form of Cu₃Se₂, in space group P-42_1m, lies 27 meV per atom below the crystal. That structure has a formation energy of −0.072 eV per atom and 20.4 Å³ per atom, and is listed with 10 atoms in its primitive cell. On its own mesh of k-points, that structure's gap is zero in r²SCAN.", "The CuTe in the mixture lies 12 meV per atom below a measured form, which is in space group Pmmn (COD 1526237).", "No lower state came from starting with parallel spins."]}, "run_times": {"relaxation_and_ground_state": ["The learned potential PET-MAD, first guess at the structure, which DFT may not use (5 atoms): 12 s on 4 vCPUs (AMD EPYC).", "r²SCAN single point, 5 runs (5 atoms): from 4 s (288 k-points, light settings) to 16 s (864 k-points) on 4 vCPUs, summing to 44 s.", "r²SCAN relaxation, 2 runs (5 atoms): 10 s (384 k-points, 5 steps) and 20 s (864 k-points, 4 steps) on 4 vCPUs (Intel Xeon 6975P-C).", "r²SCAN single point with band energies (5 atoms, 490 k-points, bands at 209 k-points): 11 s on 4 vCPUs (AMD EPYC 9R45).", "r²SCAN single point with density of states (5 atoms, 245 k-points, 1,960-point k-mesh for the density of states): 20 s on 4 vCPUs (Intel Xeon Platinum 8488C).", "r²SCAN+SOC single point with density of states (5 atoms, 245 k-points, 1,960-point k-mesh for the density of states): 36 s on 4 vCPUs (Intel Xeon 6975P-C).", "Together these used 10 vCPU-minutes."]}}